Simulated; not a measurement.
{"formula": "C16H15BrCl3NO2", "space_group": "P-1", "property": "orbital make-up of the electronic states", "method": {"name": "r²SCAN+rVV10, with Löwdin's projections of the states", "program": "our DFT code", "known_error": "In our tests on 61 crystals, our DFT code and VASP agreed within 0.05 eV on a centre and 1 point on a share nine times in ten, but another choice of orbitals often changes a share by 10 to 60% of itself, and typically moves a centre by 0.1 eV, or by 0.3 for an early metal's d and 0.7 for a metal's p."}, "notes": ["Our DFT code projects the states on free atoms' orbitals, made orthogonal by Löwdin's method, and our own script averages over energy, so counts and shares are approximate.", "A shell's centre is the mean energy of the middle 80% of its filled states, over all its element's atoms, and its marks are the means around their 10% and 90% points. Its count includes its share of the bonds, so a formally empty shell has one too.", "Energies are from the valence-band top, and states are counted down to −12 eV. A shell may have gaps between its marks, so its centre is a mean and needn't be a level. Weight in a distant band can pull a mark far out, and the centre too.", "The shares of the highest filled and the lowest empty state are means over any states that are degenerate with them. Those within 0.3 eV can differ, since a flatter band nearby can outweigh that state.", "The rest of the states lies in shells that aren't named, such as most elements' outer s, or in no orbital, as between the atoms.", "These states are calculated without spin–orbit coupling, which would split Br 4p.", "The remaining notes are on the crystal's structure and ground state.", "In a crystal of molecules, the gap in r²SCAN+rVV10 was typically 35 to 45% narrower than by G₀W₀ in our tests."], "caution": "Some of these results are doubtful; see the notes after them.", "values": {"filled_shells": {"C 2p": {"electrons_per_atom": 2.7, "centre_eV": -5.32, "lower_mark_eV": -9.4, "upper_mark_eV": -1.5}, "H 1s": {"electrons_per_atom": 0.6, "centre_eV": -6.1, "lower_mark_eV": -10.3, "upper_mark_eV": -3.3}, "O 2p": {"electrons_per_atom": 4.7, "centre_eV": -4.19, "lower_mark_eV": -8.4, "upper_mark_eV": -1.3}, "N 2p": {"electrons_per_atom": 3.5, "centre_eV": -5.97, "lower_mark_eV": -10.1, "upper_mark_eV": -0.9}, "Br 4p": {"electrons_per_atom": 5.0, "centre_eV": -2.76, "lower_mark_eV": -5.7, "upper_mark_eV": -1.4}, "Cl 3p": {"electrons_per_atom": 5.1, "centre_eV": -3.83, "lower_mark_eV": -7.3, "upper_mark_eV": -2.4}}, "shares_within_0.3_eV_of_the_valence_band_top_percent": {"C 2p": 77, "N 2p": 16, "Br 4p": 2, "O 2p": 2, "H 1s": 1, "Cl 3p": 1, "the rest": 2}, "shares_within_0.3_eV_of_the_conduction_band_bottom_percent": {"C 2p": 72, "O 2p": 18, "H 1s": 4, "the rest": 5}, "shares_of_the_highest_filled_state_percent": {"C 2p": 74, "N 2p": 19, "Br 4p": 3, "Cl 3p": 1, "O 2p": 1, "H 1s": 1, "the rest": 2}, "shares_of_the_lowest_empty_state_percent": {"C 2p": 72, "O 2p": 18, "H 1s": 4, "Cl 3p": 1, "the rest": 5}}, "structure": {"cell": {"a": 7.332, "b": 9.922, "c": 12.193, "alpha": 76.22, "beta": 80.75, "gamma": 77.05}, "sites": [["C", "2i", 0.0485, 0.2763, 0.4113], ["C", "2i", 0.0858, 0.04, 0.3566], ["C", "2i", 0.0896, 0.9231, 0.6734], ["C", "2i", 0.1028, 0.6709, 0.6705], ["C", "2i", 0.1632, 0.1315, 0.4068], ["C", "2i", 0.2175, 0.5304, 0.6549], ["C", "2i", 0.2204, 0.7855, 0.6601], ["C", "2i", 0.2283, 0.3807, 0.8612], ["C", "2i", 0.2646, 0.408, 0.7424], ["C", "2i", 0.26, 0.6954, 0.1488], ["C", "2i", 0.2856, 0.2436, 0.9193], ["C", "2i", 0.2871, 0.4887, 0.5538], ["C", "2i", 0.3611, 0.7418, 0.747], ["C", "2i", 0.3603, 0.2958, 0.6879], ["C", "2i", 0.3781, 0.1325, 0.8657], ["C", "2i", 0.4175, 0.1586, 0.7482], ["H", "2i", 0.0191, 0.7311, 0.5011], ["H", "2i", 0.0316, 0.6569, 0.7575], ["H", "2i", 0.1433, 0.3507, 0.3983], ["H", "2i", 0.1458, 0.9967, 0.706], ["H", "2i", 0.1733, 0.9381, 0.3492], ["H", "2i", 0.1564, 0.4631, 0.906], ["H", "2i", 0.2901, 0.7226, 0.8337], ["H", "2i", 0.283, 0.5495, 0.4679], ["H", "2i", 0.3427, 0.9014, 0.5223], ["H", "2i", 0.4024, 0.7007, 0.1584], ["H", "2i", 0.4199, 0.0272, 0.9156], ["H", "2i", 0.4414, 0.8248, 0.7383], ["H", "2i", 0.453, 0.2973, 0.5141], ["H", "2i", 0.4591, 0.6452, 0.7338], ["H", "2i", 0.4885, 0.0741, 0.705], ["O", "2i", 0.314, 0.0898, 0.4481], ["O", "2i", 0.3186, 0.8049, 0.5469], ["N", "2i", 0.3715, 0.3488, 0.5733], ["Br", "2i", 0.235, 0.2014, 0.0811], ["Cl", "2i", 0.1219, 0.7019, 0.2819], ["Cl", "2i", 0.1746, 0.842, 0.0438], ["Cl", "2i", 0.2669, 0.5335, 0.1096]], "relaxed_in": "r²SCAN+rVV10", "starting_structure": "a measured one from the Crystallography Open Database"}, "ground_state": {"method": "r²SCAN+rVV10", "program": "our DFT code", "energy_above_hull_meV_per_atom": 257, "magnetic_order": "none"}, "notes_on_the_results": {"notes": ["What a shell has below the lowest energy that is counted, as in the 2s bands of N, O and F, is left out, so its count can be short. That limit may run through a band here, so the marks and centres of H 1s and N 2p may depend on it.", "The remaining notes are on the crystal's structure and ground state.", "Its volume ends 7% smaller than in the measured structure from which it began. The calculation leaves out thermal and zero-point expansion."]}, "run_times": {"this_property": ["Our DFT code, r²SCAN+rVV10 single point with density of states (76 atoms, 36 k-points, 240-point k-mesh for the density of states): 9.2 min on 16 vCPUs (Intel Xeon)."]}}